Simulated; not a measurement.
{"material": "amorphous Sn₈₀In₂₀ oxide", "nominal_atomic_percent": {"In": 6.9, "O": 65.52, "Sn": 27.59}, "how_its_cells_were_made": "The learned potential PET-MAD-S 1.6 cooled 6 melts of about 100 atoms (starting temperature 3300 to 3700 K) at 72 to 230 K/ps, with its pressure corrected to DFT's, to 45% of their starting temperature, and then to 300 K in a few ps. VASP, in r²SCAN+rVV10 without spin, then relaxed each glass's atoms and volume at 0 K. Springs kept the hot anions from pairing. So fast a quench leaves more disorder than a real glass has, and the composition may really crystallise or unmix.", "cell": "Number 4 of 6. One cell's values scatter about the glass's.", "atoms_in_the_cell": {"In": 8, "O": 68, "Sn": 28}, "structure": {"method": "A learned potential's quench, last relaxed in r²SCAN+rVV10 by our DFT code.", "cubic_cell_side_angstrom": 11.124, "positions_angstrom": {"In": [[7.71, 8.69, 10.61], [6.97, 5.74, 6.09], [9.35, 3.94, 1.66], [1.69, 3.39, 2.25], [9.58, 0.57, 0.65], [3.26, 9.1, 9.22], [11.05, 9.07, 10.1], [2.26, 6.26, 6.51]], "O": [[4.48, 1.39, 5.21], [0.84, 6.01, 4.88], [9.16, 5.45, 11.03], [1.21, 0.2, 6.5], [10.2, 7.49, 2.58], [10.41, 2.52, 0.62], [2.73, 10.46, 4.21], [9.24, 1.74, 7.02], [5.34, 1.47, 10.48], [9.38, 10.46, 2.42], [6.38, 10.93, 2.97], [1.63, 4.32, 9.99], [7.34, 9.66, 8.74], [3.56, 6.5, 4.68], [1.66, 8.06, 3.02], [2.09, 2.2, 0.67], [3.28, 10.85, 10.41], [2.09, 5.56, 1.55], [1.05, 9.41, 0.79], [8.08, 5.42, 2.4], [2.36, 2.11, 8.97], [0.43, 0.48, 10.55], [10.23, 3.81, 6.03], [5.77, 9.55, 0.17], [0.47, 5.88, 7.7], [8.08, 8.84, 4.26], [7.59, 3.65, 6.16], [8.75, 1.25, 9.68], [7.34, 1.31, 4.97], [4.96, 9.45, 5.32], [6.34, 6.49, 4.2], [7.11, 3.69, 0.68], [4.4, 8.82, 2.81], [5.19, 5.94, 1.64], [6.47, 0.98, 7.76], [3.94, 0.43, 1.96], [6.47, 6.85, 10.28], [8.97, 5.58, 7.73], [7.81, 10.16, 6.35], [7.3, 3.64, 8.9], [0.61, 6.9, 10.46], [3.65, 7.64, 10.88], [4.27, 4.82, 10.12], [9.38, 9.76, 11.04], [9.97, 0.76, 4.7], [7.02, 7.66, 6.99], [1.69, 2.27, 4.2], [0.82, 0.22, 2.49], [4.83, 8.16, 8.3], [3.44, 3.97, 3.27], [4.25, 10.54, 7.88], [3.01, 6.16, 8.51], [5.2, 3.9, 5.08], [7.23, 7.71, 1.43], [2.53, 4.13, 6.58], [5.39, 5.28, 7.31], [8.79, 2.61, 3.07], [8.79, 6.11, 4.97], [10.46, 3.69, 9.17], [2.23, 8.33, 6.19], [4.52, 2.63, 7.73], [11.11, 4.47, 2.72], [10.35, 7.92, 6.44], [10.0, 10.06, 7.95], [0.15, 9.65, 4.6], [9.36, 7.71, 9.3], [7.47, 1.02, 0.77], [1.32, 9.07, 8.6]], "Sn": [[6.07, 2.3, 6.29], [9.06, 2.54, 4.97], [3.13, 8.46, 4.39], [0.67, 2.49, 10.23], [8.39, 0.25, 7.98], [7.21, 5.65, 0.61], [5.1, 7.94, 1.21], [10.38, 5.83, 6.1], [10.35, 5.84, 9.4], [8.75, 8.47, 7.47], [0.73, 6.31, 2.9], [3.13, 3.98, 8.54], [4.84, 5.38, 3.59], [2.01, 0.14, 0.82], [8.18, 7.17, 3.33], [0.58, 9.47, 6.72], [7.18, 2.35, 10.35], [5.11, 6.29, 8.91], [5.7, 0.23, 1.03], [4.1, 1.03, 8.95], [5.89, 9.46, 7.11], [11.12, 9.36, 2.59], [8.25, 10.78, 4.12], [3.31, 3.05, 5.09], [8.98, 3.53, 7.83], [2.42, 6.01, 10.75], [0.9, 0.45, 4.56], [4.63, 10.92, 3.91]]}}, "density": {"method": "The volume that VASP's r²SCAN+rVV10 gave after the learned potential's quench.", "known_error": "It was 4% from the measured density (root mean square) in 45 oxide glasses and dense films.", "g_per_cm3": 6.43}, "thermal_conductivity": {"method": "Calculated by the harmonic theory of Allen and Feldman, in r²SCAN+rVV10 without spin, by our plane-wave PAW DFT code. That relaxed the cell's atoms again at its volume, to 0.003 eV/Å, and found its force constants by perturbation theory, at 500 eV and Γ. They were interpolated to 4×4×4 wavevectors, with the long-ranged forces of the Born charges. A mode's diffusivity sums its couplings to the others by the heat flux, and we gave that sum's delta function a Gaussian's standard deviation of 1 meV, which is four spacings of the lower half of the modes. The modes have Bose–Einstein statistics, and the structure is frozen at every temperature. Anharmonicity, the long free paths of sound waves, any electrons' heat and a film's interfaces are left out.", "known_error": "It usually reads low, and it failed its check on films. For about 55 bulk oxide glasses at room temperature, it gave a median 0.8 of the measured value, and 0.65 to 1.1 for eight in ten. About a quarter of those were measured as diffusivities, which we multiplied by our own heat capacities. For 19 oxide and nitride films the median was 0.8 too, but that range was 0.5 to 1.6, and it predicted the changes between one laboratory's films no better than assuming none. In–Zn and In–Ga–Zn oxides read 0.45 to 0.75, and no oxide of Hf or Zr could be checked. Other temperatures are nearly unchecked, and the cold values can be much lower still, as Si₃N₄'s was at 100 K.", "at_300_k_w_per_m_k": 0.734, "along_x_y_and_z_at_300_k_w_per_m_k": [0.706, 0.782, 0.715], "by_temperature_w_per_m_k": {"100 K": 0.405, "150 K": 0.534, "200 K": 0.625, "250 K": 0.689, "300 K": 0.734, "400 K": 0.79, "500 K": 0.821, "600 K": 0.84}}, "dielectric_response": {"method": "Perturbation theory in r²SCAN+rVV10 by our DFT code, on a shifted 2×2×2 mesh, with the ions' part from the harmonic modes at Γ. One soft mode can dominate that part in a cell.", "known_error": "These weren't themselves checked against measurements. In 356 oxide cells both constants were a median 2% above those of a method in VASP, whose static constant erred by about 25% against measured oxides. That one was 1.6 to 1.8 times too high for five of nine films with much La or Zr, and only 0.4 to 0.6 of the four highest measured constants, those of Nb₂O₅, SrTa₂O₆, LaLuO₃ and a bismuth borate.", "electronic_dielectric_constant": 4.24, "static_dielectric_constant": 15.1, "mean_born_charges_e": {"In": 3.39, "O": -2.07, "Sn": 4.05}}, "notes_on_the_results": {"remarks": ["1 of the 6 melts showed Bragg peaks at first, and ended amorphous only when cooled again, faster."]}, "run_times": ["r²SCAN+rVV10 relaxation, perturbation theory with a field and Allen–Feldman sums in our DFT code (104 atoms): 710 s on 16 vCPUs (AMD EPYC)."]}